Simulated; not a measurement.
{"formula": "Sr3OS2", "space_group": "C2/c", "property": "relaxed structure and formation energy", "method": {"name": "r²SCAN", "program": "dft", "known_error": "On compounds other than oxides and halides in our tests, it missed measured formation enthalpies by 0.06 eV per atom and volumes by 1.6% on average. Its competing phases and elements may have used any of our builds. Put on one zero, their energies agreed within 0.13 meV per atom in nine of ten, but about one magnetic run in fifty ended in another state."}, "notes": ["A learned potential took the relaxation's first steps, and DFT finished it. No distortion of lower symmetry was looked for, except any that an order of spins or orbitals brings, so the crystal may be unstable against one.", "The hull is built from a list of measured and predicted phases of these elements, in the same method. Most of those were relaxed by a learned potential and then loosely by DFT, which in a few left the potential's cell as it was.", "A label such as Sr1 counts that element's sites, in the structure's order.", "Our list of phases has no other structure of this formula, so none was compared.", "The gap in r²SCAN is typically 20 to 30% too narrow, by our tests."], "values": {"formation_energy_eV_per_atom": -2.52, "energy_above_hull_meV_per_atom": 114, "cohesive_energy_eV_per_atom": 4.88, "band_gap_eV": 3.01, "gap_is_direct": false, "least_direct_gap_eV": 3.07, "density_g_per_cm3": 3.9, "volume_Å3_per_atom": 24.36, "magnetic_order": "none", "dimensions_of_bonding": 3, "is_polar": false, "nearest_neighbours_Å": {"Sr–O": 2.46, "Sr–S": 2.91}, "neighbours": {"Sr1": "1 O at 2.46 Å and 4 S at 2.91 Å [SrOS₄ square pyramid]", "Sr2": "2 O at 2.70 Å (97° apart) and 4 S at 3.00 Å [SrO₂S₄ octahedron, angles 84 to 99°]", "O": "5 Sr (1 at 2.46 and 4 at 2.70 Å)", "S": "6 Sr (2 at 2.91 and 4 at 3.00 Å)"}, "shortest_distances_of_other_pairs_Å": {"Sr–Sr": 3.58}, "lowest_mixture_of_other_formulas": [{"formula": "SrS", "space_group": "Fm-3m", "share_of_atoms": 0.667, "formation_energy_eV_per_atom": -2.464, "structure_is_from": "the Materials Project"}, {"formula": "SrO", "space_group": "Fm-3m", "share_of_atoms": 0.333, "formation_energy_eV_per_atom": -2.976, "structure_is_from": "the Materials Project"}], "energy_above_that_mixture_meV_per_atom": 114}, "structure": {"cell": {"a": 12.861, "b": 5.972, "c": 8.011, "beta": 108.15}, "sites": [["Sr", "4e", 0, 0.0467, 0.25], ["Sr", "8f", 0.1464, 0.4998, 0.5733], ["O", "4e", 0, 0.4586, 0.25], ["S", "8f", 0.1709, 0.0008, 0.0854]], "relaxed_in": "r²SCAN", "before_relaxation": {"source": "a calculated one from the Alexandria database", "space_group": "C2/c", "cell": {"a": 12.934, "b": 6.005, "c": 8.044, "beta": 108.12}, "sites": [["Sr", "4e", 0, 0.0471, 0.25], ["Sr", "8f", 0.1472, 0.4998, 0.5737], ["O", "4e", 0, 0.4574, 0.25], ["S", "8f", 0.1707, 0.0008, 0.0852]]}}, "notes_on_the_results": {"notes": ["Through its 1 O and 4 S, Sr1 shares edges with 8 Sr, and corners with 8 Sr (Sr–S–Sr 91 to 174°). Through its 2 O and 4 S, Sr2 shares edges with 10 Sr, and corners with 8 Sr (Sr–S/O–Sr 91 to 174°).", "The formation energy is relative to fcc Sr (ferromagnetic in r²SCAN, unlike the real metal; the moments lower that metal by about 8 meV per Sr atom), O₂ molecules and orthorhombic S₈.", "No moments survive from a start with parallel spins.", "The band gap is indirect, from Γ to a point near k = (0.9, 0, −0.04). The least direct gap lies at Γ. Here k is in the reciprocal axes of the conventional cell."]}, "run_times": {"relaxation_and_ground_state": ["The learned potential PET-MAD, first guess at the structure, which DFT may not use (12 atoms): 16 s on 4 vCPUs (AMD EPYC).", "r²SCAN single point, 2 runs (12 atoms): 12 s (36 k-points, spin-polarised) and 14 s (135 k-points) on 4 vCPUs (AMD EPYC).", "r²SCAN relaxation (12 atoms, 36 k-points, 4 steps): 12 s on 4 vCPUs (AMD EPYC).", "r²SCAN single point with band energies (12 atoms, 36 k-points, bands at 87 k-points): 14 s on 16 vCPUs (Intel Xeon).", "r²SCAN single point with band energies, 2 runs (12 atoms, 36 k-points, bands at 10 k-points): 7 to 19 s each on 4 vCPUs.", "Together these used 9.1 vCPU-minutes."]}}